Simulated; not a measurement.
{"formula": "LiLa2VO6", "space_group": "P-1", "property": "large polarons", "method": {"name": "r²SCAN, by Fröhlich's model and Feynman's solution of it, from the band masses, the Born charges and the vibrations at Γ", "program": "dft", "known_error": "In our tests on six simple semiconductors and halides, the electrons' coupling lay within 20% of the value that follows from measurements in five (listed by Devreese, arXiv:cond-mat/0004497) and was half of it in CuCl (whose measured phonon we took from memory), and holes, edges of d or f bands and compounds of Pb, Bi or Po weren't tested."}, "notes": ["Masses are in electron masses, at the polar phonons' energy from each band edge, and α is the Fröhlich coupling. The model leaves out short-range forces, which can trap a carrier whatever its α.", "Here k is in the reciprocal vectors of the cell that is given.", "The remaining notes are on the crystal's structure and ground state.", "In a chromate or an alkali metal's vanadate, the gap in r²SCAN can be too wide, as four were by 15 to 23% in our tests."], "caution": "Some of these results are doubtful; see the notes after them.", "structure": {"cell": {"a": 5.822, "b": 5.81, "c": 8.52, "alpha": 98.07, "beta": 100.77, "gamma": 92.75}, "sites": [["Li", "2i", 0.1648, 0.1644, 0.5003], ["La", "2i", 0.2098, 0.475, 0.8511], ["La", "2i", 0.2951, 0.0393, 0.1498], ["V", "2i", 0.2903, 0.6787, 0.4394], ["O", "2i", 0.0045, 0.7497, 0.9978], ["O", "2i", 0.0746, 0.8569, 0.3668], ["O", "2i", 0.1721, 0.4017, 0.3591], ["O", "2i", 0.3435, 0.7261, 0.6441], ["O", "2i", 0.4737, 0.2405, 0.6387], ["O", "2i", 0.4934, 0.248, 0.9929]], "relaxed_in": "r²SCAN", "starting_structure": "a measured one from the Crystallography Open Database"}, "values": {"electron_frohlich_coupling": null, "electron_polaron_binding_meV": null, "electron_polaron_mass_m_e": null, "hole_frohlich_coupling": null, "hole_polaron_binding_meV": null, "hole_polaron_mass_m_e": null, "mean_longitudinal_polar_phonon_meV": 55}, "ground_state": {"method": "r²SCAN", "program": "dft", "energy_above_hull_meV_per_atom": 0, "magnetic_order": "none"}, "notes_on_the_results": {"notes": ["ε∞ is 3.91 and ε₀ is 14.6, and 1/ε∞ − 1/ε₀, as a mean over directions, is 0.187. The longitudinal polar modes that screen most lie between 24 and 112 meV. One mean stands for them only roughly.", "Electrons, at the zone-boundary point k = (0, 0.5, 0): the conductivity mass is 9.4, and α uses ⟨√m⟩² = 11. Summed over the polar modes, α is 10.21, and with a mean phonon of 55 meV the length √(ħ/2mω) is 2.5 Å. The polaron is bound by 768 meV, and its mass is 3100. With the band's anisotropy, the coupling is taken to add to the polaron's mass as α = 12.42 would in a round band. By direction and band, the masses run from about 4.7 to 31 or more, so one mass stands for them only roughly. The polaron's binding and mass are unsure, since so strongly coupled a carrier may well trap itself and hop, which a large polaron's model doesn't describe. None of these numbers for the electrons counts as a value, since in r²SCAN another valley at the zone-boundary point k = (0.5, 0, −0.5), or a flat stretch of the band, lies within 0.05 eV of their edge, and the model leaves that out.", "Holes, at the zone-boundary point k = (0.5, 0, 0): the conductivity mass is 2.9, and α uses ⟨√m⟩² = 4.1. Summed over the polar modes, α is 6.08, and with a mean phonon of 55 meV the length √(ħ/2mω) is 4.1 Å. The polaron is bound by 377 meV, and its mass is 130. With the band's anisotropy, the coupling is taken to add to the polaron's mass as α = 8.50 would in a round band. By direction and band, the masses run from about 1.3 to 48 or more, so one mass stands for them only roughly. The polaron's binding and mass are unsure, since so strongly coupled a carrier may well trap itself and hop, which a large polaron's model doesn't describe. None of these numbers for the holes counts as a value, since in r²SCAN another valley at a point near k = (−0.02, 0.45, 0.26), or a flat stretch of the band, lies within 0.05 eV of their edge, and the model leaves that out."]}, "run_times": {"this_property": ["r²SCAN DFPT Γ-point phonons, permittivity and Born charges with their ground state (20 atoms, 36 k-points, further k-points of its own for the field's response): 48 s on 16 vCPUs (AMD EPYC).", "r²SCAN single point with band energies, 7 runs (20 atoms, 36 k-points): from 6 s (bands at 15 k-points) to 18 s (bands at 189 k-points) on 16 vCPUs (AMD EPYC), summing to 68 s.", "Together these used 31 vCPU-minutes."]}}